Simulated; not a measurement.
{"formula": "Tl2CuCoO4", "space_group": "Fddd", "property": "altermagnetism and spin splitting", "method": {"name": "r²SCAN+U+rVV10 (U = 3 eV on Cu and 2.3 eV on Co)", "program": "dft", "known_error": "Its classing of a given order agreed with a second analysis for all 137 antiferromagnets in our tests, so it is as sure as the calculated order and structure."}, "notes": ["These values belong to the calculated collinear order, which may well not be the real one, and another order would have others.", "The values leave out spin–orbit coupling.", "The remaining notes are on the crystal's structure and ground state.", "In our tests on oxides, the gap in r²SCAN with a U missed measured ones by 0.5 eV on average, and was about as often too wide as too narrow.", "r²SCAN+U+rVV10 can choose the wrong magnetic order, or give one to a crystal that really has none."], "values": {"is_altermagnet": false, "largest_spin_moment_within_a_sphere_μB": 1.7}, "structure": {"origin_choice": 2, "cell": {"a": 5.359, "b": 11.676, "c": 19.644}, "sites": [["Tl", "16g", 0.125, 0.125, 0.2935], ["Cu", "8a", 0.125, 0.125, 0.125], ["Co", "8b", 0.125, 0.125, 0.625], ["O", "32h", 0.1243, 0.2697, 0.8704]], "relaxed_in": "r²SCAN+U+rVV10 (U = 3 eV on Cu and 2.3 eV on Co)", "starting_structure": "a calculated one from the Alexandria database"}, "ground_state": {"method": "r²SCAN+U+rVV10", "program": "dft", "energy_above_hull_meV_per_atom": 242, "magnetic_order": "antiferromagnetic"}, "notes_on_the_results": {"notes": ["In the calculated order, spins are opposed in all of the Co–Co pairs at 5.36 Å and in 1/4 at 5.87 Å. The real crystal's pattern can be another.", "It isn't an altermagnet, since a translation takes one spin's atoms to the other's, which makes the two spins' bands the same at every k-point. None of the orders that were searched is one."]}}